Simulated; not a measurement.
{"formula": "Sc6GeAs3S2", "space_group": "C2/m", "property": "plasma frequency and Fermi velocity", "method": {"name": "r²SCAN", "program": "The DFT code and BoltzTraP2 26.3.1", "known_error": "In our tests on 28 metals, its plasma frequencies missed the measured ones by 13% in the median and were mostly too high, most of all in the magnets Fe and FeSn, at 1.7 and 2.6 times the measured."}, "notes": ["BoltzTraP2 interpolated the bands from 262 irreducible k-points. The sums over the Fermi surface are at 300 K, without spin–orbit coupling. The plasma frequency is Drude's, unscreened. All electrons are taken to have one mean free path λ, which isn't calculated. Correlations that make electrons heavier are left out."], "values": {"plasma_frequency_eV": 3.3, "rms_fermi_velocity_1e5_m_per_s": 6.32, "resistivity_times_mean_free_path_1e-16_ohm_m2": 30.4, "lowest_plasma_frequency_eV": 2.9, "highest_plasma_frequency_eV": 3.57, "resistivity_times_mean_free_path_along_best_axis_1e-16_ohm_m2": 26.5, "resistivity_times_mean_free_path_along_worst_axis_1e-16_ohm_m2": 38.3}, "structure": {"cell": {"a": 16.628, "b": 3.819, "c": 7.655, "beta": 103.19}, "sites": [["Sc", "4i", 0.1657, 0, 0.0828], ["Sc", "4i", 0.1664, 0, 0.5849], ["Sc", "4i", 0.4989, 0, 0.751], ["Ge", "2a", 0, 0, 0], ["As", "2c", 0, 0, 0.5], ["As", "4i", 0.3322, 0, 0.1679], ["S", "4i", 0.3312, 0, 0.662]], "relaxed_in": "r²SCAN", "starting_structure": "a calculated one from the Alexandria database"}, "ground_state": {"method": "r²SCAN", "program": "dft", "energy_above_hull_meV_per_atom": 13, "magnetic_order": "none"}, "notes_on_the_results": {"notes": ["The plasma frequency is 3.57 eV along b, 3.39 at 4° from the normal to the ab plane and 2.90 at 4° from a, with a root mean square of 3.30. On their own k-mesh, these sums have 0.21 states per eV and atom at the Fermi level.", "The resistivity times λ is 26.5 × 10⁻¹⁶ Ω m² along b, 28.6 at 3° from the normal to the ab plane and 38.3 at 3° from a, with a harmonic mean of 30.4."]}, "run_times": {"this_property": ["r²SCAN single point with band energies, 3 runs (12 atoms, 200 k-points): from 13 s (bands at 86 k-points) to 20 s (bands at 262 k-points) on 16 vCPUs (AMD EPYC), summing to 50 s.", "BoltzTraP2, band interpolation and Boltzmann transport, 2 runs (12 atoms, 5 bands): 5 s (86 irreducible k-points) and 5 s (262 irreducible k-points) on 4 vCPUs (AMD EPYC).", "Together these used 14 vCPU-minutes."]}}